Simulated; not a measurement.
{"formula": "Pd3VSe4", "space_group": "P-43m", "property": "orbital make-up of the electronic states", "method": {"name": "r²SCAN+rVV10, with Löwdin's projections of the states", "program": "our DFT code", "known_error": "In our tests on 61 crystals, our DFT code and VASP agreed within 0.05 eV on a centre and 1 point on a share nine times in ten, but another choice of orbitals often changes a share by 10 to 60% of itself, and typically moves a centre by 0.1 eV, or by 0.3 for an early metal's d and 0.7 for a metal's p."}, "notes": ["Our DFT code projects the states on free atoms' orbitals, made orthogonal by Löwdin's method, and our own script averages over energy, so counts and shares are approximate.", "A shell's centre is the mean energy of the middle 80% of its filled states, over all its element's atoms, and its marks are the means around their 10% and 90% points. Its count includes its share of the bonds, so a formally empty shell has one too.", "Energies are from the Fermi level, and states are counted down to −12 eV, or −17 for V 3d and Se 4p. A shell may have gaps between its marks, so its centre is a mean and needn't be a level. Weight in a distant band can pull a mark far out, and the centre too.", "Densities of states are of both spins, and are converged to about 5%, except beside narrow peaks and in dips. Those at the Fermi level are averaged over about 0.1 eV, so beside a steep edge they take in its tail.", "The rest of the states lies in shells that aren't named, such as most elements' outer s, or in no orbital, as between the atoms. Most metals' empty p shells aren't projected on, so their neighbours' counts and shares take in part of that weight.", "These states are calculated without spin–orbit coupling, which would split Se 4p.", "The remaining notes are on the crystal's structure and ground state.", "Without a U, r²SCAN+rVV10 can turn an insulating sulfide or selenide with moments into a metal, as r²SCAN did GaV₄S₈ in our tests, though most such metals had no gap in HSE06 either."], "caution": "The crystal's structure or ground state is in some doubt; see the notes after the results.", "structure": {"cell": {"a": 5.781}, "sites": [["Pd", "3c", 0, 0.5, 0.5], ["V", "1b", 0.5, 0.5, 0.5], ["Se", "4e", 0.2635, 0.2635, 0.2635]], "relaxed_in": "r²SCAN+rVV10", "starting_structure": "a calculated one from the Alexandria database"}, "values": {"filled_shells": {"Pd 4d": {"electrons_per_atom": 9.0, "centre_eV": -3.12, "lower_mark_eV": -5.2, "upper_mark_eV": -1.2}, "V 3d": {"electrons_per_atom": 4.0, "centre_eV": -2.29, "lower_mark_eV": -5.7, "upper_mark_eV": -0.6}, "Se 4p": {"electrons_per_atom": 4.3, "centre_eV": -3.97, "lower_mark_eV": -5.5, "upper_mark_eV": -1.0}}, "states_at_the_fermi_level_per_eV_per_atom": 0.96, "mean_states_per_eV_per_atom_in_ranges_from_the_fermi_level": {"−1.5 to 0 eV": 0.71, "−0.3 to 0 eV": 0.77, "0 to 0.3 eV": 0.93, "0 to 1.5 eV": 0.36}, "shares_at_the_fermi_level_percent": {"Se 4p": 43, "Pd 4d": 37, "V 3d": 15, "the rest": 4}, "states_at_the_fermi_level_per_eV_per_atom_of_its_element": {"Pd 4d": 0.95, "V 3d": 1.15, "Se 4p": 0.83}}, "ground_state": {"method": "r²SCAN+rVV10", "program": "our DFT code", "energy_above_hull_meV_per_atom": 149, "magnetic_order": "ferromagnetic"}, "notes_on_the_results": {"notes": ["Within 1.5 eV of the Fermi level the density of states, per eV and atom and averaged over about 0.1 eV, is highest (1.30) at −1.40 eV. Unaveraged, it is under 0.002, as in a gap or a very light band, from about +0.88 to +1.33 eV.", "The remaining notes are on the crystal's structure and ground state.", "DFT often gives a metal weak moments that the real one lacks, so this one's may not be real."]}, "run_times": {"this_property": ["Our DFT code, r²SCAN+rVV10 single point with density of states, 2 runs (8 atoms, 12×12×12 k-mesh for the density of states, spin-polarised): 40 s (6×6×6 k-mesh) and 54 s (9×9×9 k-mesh) on 16 vCPUs (AMD EPYC)."]}}